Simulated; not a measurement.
{"formula": "Pd2MnAl", "space_group": "P4/mmm", "property": "Bader charges", "method": {"name": "r²SCAN, with Bader's analysis of the density", "program": "our DFT code", "known_error": "In our tests on over 100 crystals, our DFT code's and VASP's mean charges of an element differed by 0.01 e in the median, and by about 0.3 e at most, in perchlorates, where our DFT code's match a calculation with all the electrons."}, "notes": ["A Bader charge is not an oxidation state: in a salt it's usually smaller, and in an alloy it also counts how the atoms share the space.", "Our own script averages the atoms' charges, and gives any maximum of the density on a bond between two like atoms of a non-metal or metalloid to those atoms.", "Electrons between the atoms, as in an electride, count as an atom's unless the density has a maximum there.", "The remaining notes are on the crystal's structure and ground state.", "r²SCAN can give a metal moments that are too large, or that the real one lacks, and can choose the wrong order."], "structure": {"cell": {"a": 2.89, "c": 6.944}, "sites": [["Pd", "2g", 0, 0, 0.2679], ["Mn", "1c", 0.5, 0.5, 0], ["Al", "1d", 0.5, 0.5, 0.5]], "relaxed_in": "r²SCAN", "starting_structure": "a calculated one from the Alexandria database"}, "values": {"mean_charges_e": {"Pd": -1.33, "Mn": 0.77, "Al": 1.89}, "mean_basin_volumes_Å3": {"Pd": 20.0, "Mn": 12.0, "Al": 6.0}}, "ground_state": {"method": "r²SCAN", "program": "our DFT code", "energy_above_hull_meV_per_atom": 5, "magnetic_order": "antiferromagnetic"}, "run_times": {"this_property": ["Our DFT code, r²SCAN single point with Bader charges (8 atoms, 800 k-points, spin-polarised): 49 s on 4 vCPUs (Intel Xeon)."]}}